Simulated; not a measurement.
{"formula": "LaCu3P2", "space_group": "C2/m", "property": "band gap", "method": {"name": "HSE06, without phonons or spin–orbit coupling", "program": "dft", "known_error": "In our tests HSE06 closed several narrow gaps, of up to 0.3 eV, and an optical one of 0.75 eV. A zero can also be false where the real crystal has a lower symmetry."}, "caution": "The crystal's structure or ground state is in some doubt; see the notes after the results.", "values": {"band_gap_eV": 0.0}, "structure": {"cell": {"a": 14.881, "b": 3.948, "c": 7.482, "beta": 116.28}, "sites": [["La", "4i", 0.1359, 0, 0.0417], ["Cu", "4i", 0.0627, 0, 0.4036], ["Cu", "4i", 0.3105, 0, 0.5637], ["Cu", "4i", 0.3986, 0, 0.3503], ["P", "4i", 0.2043, 0, 0.7103], ["P", "4i", 0.4836, 0, 0.7718]], "relaxed_in": "r²SCAN", "starting_structure": "a calculated one from the Alexandria database"}, "ground_state": {"method": "r²SCAN", "program": "dft", "energy_above_hull_meV_per_atom": 4, "band_gap_eV": 0.0, "magnetic_order": "none"}, "notes_on_the_results": {"notes": ["The valence and conduction bands overlap, by at least 0.13 eV.", "The remaining notes are on the crystal's structure and ground state.", "The ground state's bands, in r²SCAN, touch or overlap only slightly, and that functional can close a real gap."]}, "run_times": {"this_property": ["HSE06 single point with band energies (12 atoms, 80 k-points, bands at 13 k-points): 40 s on 16 vCPUs (AMD EPYC)."]}}